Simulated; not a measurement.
{"material": "amorphous Hf₀.₇Ga₀.₃O₁.₅₉N₀.₁₈ on GaN", "family": "amorphous insulators on GaN and silicon carbide", "design": {"channel": "GaN", "host": "Hf", "guest": "Ga", "share": 0.3, "nitrogen": 0.1}, "what": "one cell of amorphous Hf₀.₇Ga₀.₃O₁.₅₉N₀.₁₈", "formula": "Ga11Hf26N7O58", "method": "Quenched from the melt with the learned potential PET-MAD, which also gave the vibrations, and relaxed with its cell in r²SCAN (our DFT code). The gap with vibrations is from one snapshot, so its difference from the gap at rest is noisy. A gap is at Γ. It passes over one filled level for every 20 anions, and up to as many empty ones that are spread over fewer than ten atoms. The optical permittivity is from r²SCAN in VASP.", "check_against_measurements": {"summary": "Barriers for holes were compared with 18 photoemission values from three groups, mostly of simple oxides on GaN. A change of insulator within one group's values was 0.63 eV off, against 1.03 eV for predicting no change, but among the metal oxides alone it was hardly better than predicting no change. Barriers for electrons failed the same check (1.6 eV off, no better than no change), and oxynitrides, the interface's own dipole and the other properties are unchecked.", "properties": {"barrier for holes": {"bar": "missed, with an error in a change of 0.63 eV, where 0.5 was allowed and predicting no change gives 1.03", "least_change_taken_as_resolved": "0.65 eV"}}, "failed": {"barrier for electrons": "an error in a change of 1.63 eV, against a bar of 0.50 and 1.60 for predicting no change"}}, "known_limit": "Against 12 measured cases on GaN and SiC, ten of this method's conduction edges were within about 0.8 eV, as often high as low. MgO's was about 3 eV too low, and that of an oxide of Al and Ti 1.5 eV too high. So a change in the barrier for electrons between insulators was no better than predicting none.", "caveats": ["By our own rule, a cell is partly crystallised if its cations' strongest Bragg peak is over half a perfect crystal's. Glassy ones have 0.15 to 0.4 of it, and some lie between.", "The hybrid's gaps of these glasses can miss those of real films by about 2 eV either way. Silica's is 9.9 eV against a measured 8.9 (Afanas'ev and Stesmans, 2000), and MgO's barriers on GaN are 2.3 eV for holes and 0.1 for electrons, against a measured 1.2 and 2.8 (Supardan and colleagues, 2019)."], "quench_ps": 14.1, "partly_crystallised": false, "density_g_cm3": 8.309, "optical_permittivity_zz": 4.295, "gap_ev": {"r2scan": 3.849, "hse06": 4.805, "dielectric_dependent_pbe0": 5.4, "dielectric_dependent_pbe0_with_vibrations": 5.022}, "cations": {"Ga": {"anions_around": 4.545, "median_bond_angstrom": 1.907}, "Hf": {"anions_around": 6.423, "median_bond_angstrom": 2.122}}, "largest_force_left_ev_angstrom": 0.033, "structure_from_learned_potential": {"lattice_angstrom": [[10.895, 0.0, 0.0], [0.0, 10.895, 0.0], [0.0, 0.0, 10.895]], "sites_fractional": [["O", 0.5242, 0.85, 0.5239], ["O", 0.9674, 0.4233, 0.9095], ["O", 0.9179, 0.8467, 0.6071], ["O", 0.2838, 0.5027, 0.9997], ["Hf", 0.391, 0.8402, 0.4075], ["Hf", 0.2286, 0.5231, 0.6632], ["N", 0.9881, 0.9596, 0.4087], ["Hf", 0.6827, 0.5034, 0.927], ["O", 0.329, 0.7051, 0.2719], ["O", 0.4332, 0.0701, 0.6055], ["Ga", 0.6054, 0.9534, 0.1773], ["O", 0.5661, 0.5379, 0.3711], ["Hf", 0.2491, 0.7737, 0.8478], ["O", 0.558, 0.283, 0.5306], ["O", 0.5329, 0.6126, 0.9021], ["Ga", 0.7389, 0.1986, 0.162], ["Ga", 0.9276, 0.8328, 0.3094], ["Hf", 0.2712, 0.9999, 0.6832], ["N", 0.689, 0.3057, 0.2959], ["Hf", 0.2042, 0.3048, 0.439], ["O", 0.5368, 0.377, 0.9386], ["Hf", 0.0925, 0.5485, 0.9796], ["Hf", 0.005, 0.2655, 0.012], ["Ga", 0.2424, 0.1278, 0.9468], ["O", 0.4353, 0.4571, 0.2062], ["O", 0.5626, 0.9905, 0.8796], ["O", 0.3534, 0.6369, 0.7519], ["O", 0.17, 0.73, 0.0225], ["N", 0.7126, 0.5014, 0.1085], ["N", 0.1999, 0.9685, 0.8868], ["Hf", 0.5828, 0.9843, 0.6857], ["N", 0.9088, 0.2265, 0.6767], ["O", 0.4734, 0.0906, 0.3563], ["Ga", 0.8419, 0.5751, 0.1866], ["N", 0.3532, 0.2195, 0.0499], ["O", 0.1029, 0.4007, 0.1051], ["O", 0.8102, 0.7393, 0.2355], ["O", 0.1229, 0.1438, 0.0937], ["O", 0.0637, 0.0427, 0.6848], ["N", 0.6376, 0.8002, 0.733], ["Hf", 0.9071, 0.4268, 0.6963], ["Hf", 0.6369, 0.149, 0.4113], ["Ga", 0.4123, 0.4894, 0.8901], ["Ga", 0.3843, 0.5566, 0.3491], ["O", 0.2261, 0.969, 0.2193], ["O", 0.9509, 0.6385, 0.0655], ["O", 0.2499, 0.9157, 0.4951], ["Hf", 0.8237, 0.7707, 0.7469], ["O", 0.9245, 0.1164, 0.9214], ["Hf", 0.2855, 0.3723, 0.1398], ["Hf", 0.3702, 0.0971, 0.2087], ["O", 0.3285, 0.4045, 0.5366], ["O", 0.911, 0.2174, 0.1823], ["O", 0.2291, 0.1948, 0.6012], ["O", 0.0573, 0.7263, 0.3506], ["O", 0.4546, 0.8933, 0.2304], ["O", 0.3516, 0.3976, 0.763], ["O", 0.9559, 0.9217, 0.1517], ["Hf", 0.639, 0.4447, 0.5094], ["Ga", 0.0795, 0.5584, 0.3832], ["O", 0.5925, 0.1877, 0.7562], ["O", 0.8663, 0.6036, 0.7072], ["O", 0.2914, 0.2454, 0.2888], ["Ga", 0.0834, 0.2243, 0.7082], ["O", 0.7579, 0.3826, 0.8024], ["O", 0.7054, 0.2043, 0.9954], ["Hf", 0.8592, 0.7992, 0.0463], ["O", 0.7519, 0.6946, 0.9198], ["Ga", 0.0294, 0.9929, 0.8539], ["Hf", 0.4145, 0.2552, 0.6585], ["O", 0.3979, 0.8036, 0.9871], ["O", 0.1285, 0.6266, 0.5419], ["O", 0.3826, 0.6658, 0.4908], ["O", 0.2262, 0.4779, 0.3233], ["O", 0.138, 0.6129, 0.8147], ["O", 0.095, 0.4019, 0.6943], ["Hf", 0.8832, 0.0466, 0.5718], ["O", 0.7149, 0.0503, 0.2569], ["O", 0.7812, 0.0137, 0.738], ["Hf", 0.2888, 0.8107, 0.1328], ["O", 0.9365, 0.4962, 0.2953], ["Hf", 0.5154, 0.1769, 0.9394], ["O", 0.68, 0.8599, 0.0622], ["O", 0.1307, 0.2344, 0.8725], ["O", 0.1671, 0.8289, 0.6927], ["O", 0.0614, 0.2001, 0.3652], ["O", 0.8181, 0.4216, 0.5208], ["Hf", 0.7802, 0.1854, 0.8129], ["Hf", 0.0844, 0.8166, 0.5246], ["Hf", 0.5745, 0.8052, 0.9157], ["Hf", 0.4929, 0.7061, 0.6449], ["O", 0.3621, 0.1443, 0.8105], ["Ga", 0.604, 0.4405, 0.2246], ["O", 0.0505, 0.402, 0.4648], ["O", 0.5837, 0.547, 0.6414], ["O", 0.5249, 0.0822, 0.1032], ["O", 0.9325, 0.8541, 0.8822], ["O", 0.6924, 0.0227, 0.534], ["Hf", 0.0459, 0.062, 0.2426], ["O", 0.8297, 0.1739, 0.445], ["Hf", 0.907, 0.3191, 0.3691], ["O", 0.3985, 0.8667, 0.7391]]}, "structure_after_r2scan": {"lattice_angstrom": [[10.997, 0.074, 0.272], [0.074, 10.778, -0.304], [0.272, -0.304, 10.864]], "sites_fractional": [["O", 0.5257, 0.8127, 0.4986], ["O", 0.9726, 0.4226, 0.9236], ["O", 0.9196, 0.8403, 0.5991], ["O", 0.2884, 0.4977, 0.0065], ["Hf", 0.4157, 0.9112, 0.416], ["Hf", 0.2389, 0.5344, 0.6599], ["N", 0.9953, 0.9621, 0.407], ["Hf", 0.6863, 0.5008, 0.9287], ["O", 0.3446, 0.7251, 0.3037], ["O", 0.4389, 0.0435, 0.586], ["Ga", 0.6076, 0.9687, 0.1686], ["O", 0.5569, 0.5487, 0.3827], ["Hf", 0.2491, 0.775, 0.8613], ["O", 0.5551, 0.2737, 0.5392], ["O", 0.5376, 0.6132, 0.9202], ["Ga", 0.7244, 0.2083, 0.1584], ["Ga", 0.9318, 0.832, 0.3101], ["Hf", 0.2718, 0.9882, 0.684], ["N", 0.6782, 0.3133, 0.3056], ["Hf", 0.1833, 0.3084, 0.4492], ["O", 0.5362, 0.3794, 0.9299], ["Hf", 0.097, 0.5446, 0.9861], ["Hf", 0.0028, 0.2687, 0.0159], ["Ga", 0.2412, 0.1286, 0.9424], ["O", 0.4293, 0.4628, 0.2162], ["O", 0.5538, 0.9924, 0.8907], ["O", 0.3643, 0.6355, 0.7731], ["O", 0.1764, 0.7295, 0.0397], ["N", 0.7098, 0.5031, 0.1123], ["N", 0.1961, 0.9684, 0.8816], ["Hf", 0.5858, 0.9861, 0.6962], ["N", 0.9197, 0.2195, 0.6642], ["O", 0.4755, 0.0856, 0.3581], ["Ga", 0.8363, 0.5801, 0.1892], ["N", 0.3501, 0.2142, 0.0489], ["O", 0.1053, 0.4019, 0.1128], ["O", 0.8071, 0.7496, 0.2382], ["O", 0.1162, 0.1418, 0.0884], ["O", 0.0672, 0.0262, 0.6809], ["N", 0.6389, 0.7991, 0.733], ["Hf", 0.9157, 0.4243, 0.6599], ["Hf", 0.6442, 0.1428, 0.4165], ["Ga", 0.415, 0.4962, 0.886], ["Ga", 0.3766, 0.5689, 0.3657], ["O", 0.2315, 0.9738, 0.2177], ["O", 0.9506, 0.6399, 0.0683], ["O", 0.2508, 0.9152, 0.4974], ["Hf", 0.8256, 0.7689, 0.7422], ["O", 0.9248, 0.1226, 0.9138], ["Hf", 0.2821, 0.3779, 0.1485], ["Hf", 0.3728, 0.105, 0.2028], ["O", 0.3268, 0.3834, 0.5295], ["O", 0.8942, 0.2336, 0.1741], ["O", 0.2274, 0.1792, 0.5922], ["O", 0.058, 0.7234, 0.3483], ["O", 0.4564, 0.9075, 0.2138], ["O", 0.3529, 0.3999, 0.7568], ["O", 0.9596, 0.9193, 0.1495], ["Hf", 0.6247, 0.439, 0.5052], ["Ga", 0.0637, 0.5571, 0.3862], ["O", 0.603, 0.1777, 0.7582], ["O", 0.8796, 0.6025, 0.6939], ["O", 0.2879, 0.2441, 0.2957], ["Ga", 0.0855, 0.2183, 0.708], ["O", 0.773, 0.3873, 0.7923], ["O", 0.7061, 0.2195, 0.989], ["Hf", 0.86, 0.7986, 0.0446], ["O", 0.757, 0.688, 0.914], ["Ga", 0.0282, 0.9904, 0.849], ["Hf", 0.3972, 0.2509, 0.646], ["O", 0.3942, 0.8083, 0.9894], ["O", 0.1148, 0.6219, 0.5439], ["O", 0.3585, 0.6199, 0.534], ["O", 0.2161, 0.4772, 0.3331], ["O", 0.1443, 0.6094, 0.8227], ["O", 0.1076, 0.3943, 0.6697], ["Hf", 0.8839, 0.0415, 0.563], ["O", 0.72, 0.0548, 0.251], ["O", 0.7827, 0.0122, 0.7345], ["Hf", 0.2992, 0.8021, 0.151], ["O", 0.9236, 0.5013, 0.2979], ["Hf", 0.5191, 0.1836, 0.9383], ["O", 0.6828, 0.865, 0.0546], ["O", 0.1342, 0.2349, 0.8687], ["O", 0.1803, 0.8098, 0.6927], ["O", 0.0535, 0.2088, 0.3495], ["O", 0.7999, 0.418, 0.5158], ["Hf", 0.7869, 0.1921, 0.8085], ["Hf", 0.0922, 0.8115, 0.5289], ["Hf", 0.575, 0.8012, 0.917], ["Hf", 0.4902, 0.7028, 0.6401], ["O", 0.364, 0.1398, 0.7983], ["Ga", 0.5979, 0.452, 0.2324], ["O", 0.0205, 0.4059, 0.4698], ["O", 0.5854, 0.5448, 0.6487], ["O", 0.544, 0.1186, 0.1171], ["O", 0.9319, 0.8525, 0.8795], ["O", 0.6919, 0.011, 0.5297], ["Hf", 0.0562, 0.0538, 0.2385], ["O", 0.8253, 0.1721, 0.4429], ["Hf", 0.8918, 0.3194, 0.3573], ["O", 0.4045, 0.8655, 0.7358]]}, "run_times": ["r²SCAN and HSE06 on the channel's crystal in our DFT code (4 atoms): 11 s on 16 vCPUs (Intel Xeon).", "melt, quench and vibrations of the glass with PET-MAD, 6 runs (102 atoms): 1,981 to 2,552 s each on 4 vCPUs (AMD EPYC).", "r²SCAN relaxation of the glass in our DFT code, 6 runs (102 atoms): 230 to 634 s each on 16 vCPUs (AMD EPYC, Intel Xeon).", "levels of the glass in our DFT code, once with HSE06 and twice with dielectric-dependent PBE0, 6 runs (102 atoms): 392 to 996 s each on 16 vCPUs (AMD EPYC, Intel Xeon).", "melt and quench of the insulator on the channel with PET-MAD, 10 runs (287 atoms): 788 to 1,872 s each on 16 vCPUs (AMD EPYC, Intel Xeon).", "r²SCAN relaxation of the stack in our DFT code, 10 runs (377 atoms): 470 to 1,149 s each on 16 vCPUs (AMD EPYC, Intel Xeon)."]}